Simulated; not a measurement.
{"formula": "Y3ScO6", "space_group": "Cmc2_1", "property": "surface energy and band edges", "of": {"face": "(0 2 1)", "terminations": ["YO2, with ScO2 at 0.21 Å beneath it as cut", "O, with Sc at 0.09 Å beneath it as cut"]}, "method": {"name": "r²SCAN on a slab", "program": "dft"}, "notes": ["The cut breaks 13.0 Y–O (2.25 to 2.76 Å) and 5.8 Sc–O (2.02 to 2.35 Å) bonds per nm², for the two new faces together.", "The slab's two sides differ, so its energy and stress are their means, and any pair of numbers is in the order of the terminations.", "The slab is bare and stoichiometric. A learned potential (PET-OMat) chose its cut.", "The remaining notes are on the crystal's structure and ground state.", "The gap in r²SCAN is typically 20 to 30% too narrow, by our tests."], "caution": "Some of these results are doubtful; see the notes after them.", "values": {"mean_surface_energy_J_per_m2": null, "ionisation_energy_eV": null, "electron_affinity_eV": null}, "structure": {"cell": {"a": 8.909, "b": 10.938, "c": 5.533}, "sites": [["Y", "4a", 0, 0.1028, 0], ["Y", "8b", 0.1998, 0.3874, 0.053], ["Sc", "4a", 0, 0.3388, 0.57], ["O", "4a", 0, 0.2775, 0.2254], ["O", "4a", 0, 0.4825, 0.8346], ["O", "8b", 0.1557, 0.2477, 0.7494], ["O", "8b", 0.1608, 0.0147, 0.2743]], "relaxed_in": "r²SCAN", "starting_structure": "a calculated one from the Alexandria database", "slab": {"atoms": 100, "thickness_A": 19.4, "surface_cell": {"a": 8.91, "b": 8.96, "gamma": 119.8}}}, "ground_state": {"method": "r²SCAN", "program": "dft", "energy_above_hull_meV_per_atom": 66, "magnetic_order": "none"}, "notes_on_the_results": {"notes": ["As cut, the slab has an electric field inside, from a polar cut or from charge that passes between its sides, and it wasn't relaxed. Another termination of this face needn't have one. Such a field tilts a slab's levels, and makes its energy depend on its thickness. So its figures are unreliable, and none is given as a value.", "The remaining notes are on the crystal's structure and ground state.", "The crystal lies 66 meV per atom above another structure of this formula, one built by analogy with a form of Ho₃ScO₆, in space group R-3."], "on_the_method": {"known_error": "None applies, since it gives no value."}}, "run_times": {"this_property": ["The learned potential PET-OMat, first guess at the structure, which DFT may not use (20 atoms): 13 s on 4 vCPUs (Intel Xeon).", "The learned potential PET-OMat, screening and relaxations of candidate slabs, 4 runs (at most 128 atoms): from 3.0 min (1 face) to 8.2 min (13 faces) on 16 vCPUs (AMD EPYC), summing to 18 min.", "r²SCAN relaxation in a fixed cell, 4 runs (cell with vacuum): from 21 s (40 atoms, 9 k-points, 6 steps) to 56 s (100 atoms, 6 k-points, 7 steps) on 16 vCPUs (Intel Xeon), summing to 2.7 min.", "r²SCAN single point, 13 runs: from 9 s (40 atoms, 12 k-points, cell with vacuum) to 12 min (100 atoms, 56 k-points, cell with vacuum) on 16 vCPUs, summing to 33 min.", "r²SCAN single point, 5 runs: from 24 s (20 atoms, 48 k-points) to 47 s (20 atoms, 63 k-points) on 4 vCPUs (Intel Xeon), summing to 2.9 min.", "r²SCAN single point with band energies, 2 runs (cell with vacuum): 2.0 min (60 atoms, 12 k-points, bands at 22 k-points) and 2.7 min (100 atoms, 8 k-points, bands at 18 k-points) on 16 vCPUs (Intel Xeon).", "r²SCAN single point with band energies (20 atoms, 36 k-points, bands at 1 k-point): 17 s on 4 vCPUs (Intel Xeon).", "HSE06 single point with band energies (20 atoms, 36 k-points, bands at 3 k-points): 62 s on 16 vCPUs (Intel Xeon).", "HSE06 single point, 2 runs (6 k-points, cell with vacuum): 69 s (40 atoms) and 71 s (60 atoms) on 16 vCPUs.", "Together these used 17 vCPU-hours.", "These runs were for 5 cuts of its faces together."]}}